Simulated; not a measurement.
{"material": "amorphous Y₀.₈Nb₀.₂O₁.₇ on GaN", "family": "amorphous insulators on GaN and silicon carbide", "design": {"channel": "GaN", "host": "Y", "guest": "Nb", "share": 0.2, "nitrogen": 0}, "what": "one cell of amorphous Y₀.₈Nb₀.₂O₁.₇", "formula": "Nb7Y29O61", "method": "Quenched from the melt with the learned potential PET-MAD, which also gave the vibrations, and relaxed with its cell in r²SCAN (our DFT code). The gap with vibrations is from one snapshot, so its difference from the gap at rest is noisy. A gap is at Γ. It passes over one filled level for every 20 anions, and up to as many empty ones that are spread over fewer than ten atoms. The optical permittivity is from r²SCAN in VASP.", "check_against_measurements": {"summary": "Barriers for holes were compared with 18 photoemission values from three groups, mostly of simple oxides on GaN. A change of insulator within one group's values was 0.63 eV off, against 1.03 eV for predicting no change, but among the metal oxides alone it was hardly better than predicting no change. Barriers for electrons failed the same check (1.6 eV off, no better than no change), and oxynitrides, the interface's own dipole and the other properties are unchecked.", "properties": {"barrier for holes": {"bar": "missed, with an error in a change of 0.63 eV, where 0.5 was allowed and predicting no change gives 1.03", "least_change_taken_as_resolved": "0.65 eV"}}, "failed": {"barrier for electrons": "an error in a change of 1.63 eV, against a bar of 0.50 and 1.60 for predicting no change"}}, "known_limit": "Against 12 measured cases on GaN and SiC, ten of this method's conduction edges were within about 0.8 eV, as often high as low. MgO's was about 3 eV too low, and that of an oxide of Al and Ti 1.5 eV too high. So a change in the barrier for electrons between insulators was no better than predicting none.", "caveats": ["By our own rule, a cell is partly crystallised if its cations' strongest Bragg peak is over half a perfect crystal's. Glassy ones have 0.15 to 0.4 of it, and some lie between.", "The hybrid's gaps of these glasses can miss those of real films by about 2 eV either way. Silica's is 9.9 eV against a measured 8.9 (Afanas'ev and Stesmans, 2000), and MgO's barriers on GaN are 2.3 eV for holes and 0.1 for electrons, against a measured 1.2 and 2.8 (Supardan and colleagues, 2019)."], "quench_ps": 13.8, "partly_crystallised": false, "density_g_cm3": 5.01, "optical_permittivity_zz": 4.066, "gap_ev": {"r2scan": 3.763, "hse06": 4.83, "dielectric_dependent_pbe0": 5.562, "dielectric_dependent_pbe0_with_vibrations": 5.103}, "cations": {"Nb": {"anions_around": 5.857, "median_bond_angstrom": 1.976}, "Y": {"anions_around": 6.586, "median_bond_angstrom": 2.313}}, "largest_force_left_ev_angstrom": 0.058, "structure_from_learned_potential": {"lattice_angstrom": [[11.27, 0.0, 0.0], [0.0, 11.27, 0.0], [0.0, 0.0, 11.27]], "sites_fractional": [["Y", 0.7981, 0.8279, 0.7723], ["O", 0.7735, 0.9004, 0.5686], ["Y", 0.3324, 0.0129, 0.0799], ["O", 0.8755, 0.4573, 0.702], ["O", 0.7195, 0.2245, 0.1038], ["O", 0.0906, 0.6708, 0.8047], ["Y", 0.7636, 0.0988, 0.264], ["Nb", 0.3975, 0.6385, 0.5849], ["Y", 0.4091, 0.9301, 0.536], ["Y", 0.9073, 0.6695, 0.2414], ["Y", 0.1357, 0.7727, 0.6361], ["Y", 0.6979, 0.0943, 0.6327], ["Y", 0.3279, 0.2337, 0.3435], ["O", 0.2076, 0.9663, 0.603], ["O", 0.2242, 0.4029, 0.3021], ["O", 0.4941, 0.6065, 0.4478], ["Y", 0.9671, 0.5503, 0.9029], ["O", 0.4008, 0.8493, 0.1888], ["Nb", 0.9487, 0.2994, 0.7572], ["O", 0.5209, 0.0083, 0.6747], ["O", 0.9909, 0.1902, 0.6333], ["O", 0.0119, 0.904, 0.7683], ["O", 0.3465, 0.0477, 0.4054], ["O", 0.312, 0.6011, 0.192], ["Y", 0.1126, 0.0669, 0.735], ["O", 0.5105, 0.7623, 0.6364], ["Y", 0.5791, 0.3283, 0.4723], ["Y", 0.6515, 0.7193, 0.5071], ["O", 0.8752, 0.3623, 0.9293], ["Y", 0.6893, 0.6499, 0.0064], ["O", 0.9433, 0.0453, 0.4306], ["O", 0.5085, 0.2966, 0.9075], ["O", 0.5066, 0.3638, 0.2923], ["O", 0.8259, 0.6853, 0.4234], ["O", 0.8035, 0.8938, 0.3006], ["Y", 0.4746, 0.8376, 0.8261], ["O", 0.0762, 0.3996, 0.8042], ["O", 0.3019, 0.7671, 0.4996], ["O", 0.0043, 0.7929, 0.1482], ["O", 0.2466, 0.5609, 0.5794], ["Y", 0.9912, 0.2504, 0.4385], ["O", 0.1332, 0.5815, 0.0194], ["O", 0.3131, 0.3966, 0.0598], ["O", 0.0393, 0.8267, 0.4477], ["Nb", 0.2403, 0.6587, 0.8871], ["O", 0.4565, 0.5087, 0.6821], ["O", 0.0139, 0.6236, 0.5696], ["Nb", 0.8647, 0.5546, 0.5537], ["O", 0.4067, 0.6802, 0.9391], ["O", 0.2642, 0.2122, 0.7661], ["Y", 0.1643, 0.9877, 0.4031], ["O", 0.6232, 0.7123, 0.1994], ["O", 0.002, 0.1787, 0.8654], ["O", 0.6978, 0.4752, 0.5377], ["O", 0.7764, 0.6716, 0.6509], ["O", 0.1746, 0.9595, 0.2087], ["O", 0.3911, 0.3045, 0.5114], ["Y", 0.007, 0.8662, 0.9737], ["O", 0.9126, 0.2247, 0.2534], ["O", 0.6994, 0.1705, 0.4359], ["O", 0.0753, 0.349, 0.099], ["O", 0.202, 0.8126, 0.9866], ["Y", 0.8689, 0.3628, 0.119], ["O", 0.0841, 0.5908, 0.2572], ["Y", 0.1884, 0.2971, 0.9332], ["Y", 0.1221, 0.5168, 0.4373], ["Y", 0.4624, 0.4903, 0.9095], ["O", 0.8744, 0.7249, 0.9235], ["Nb", 0.1968, 0.4722, 0.1547], ["Y", 0.6773, 0.4114, 0.7299], ["O", 0.5601, 0.4929, 0.0843], ["Y", 0.193, 0.7604, 0.1745], ["O", 0.5579, 0.8683, 0.4069], ["Y", 0.4513, 0.1552, 0.7879], ["O", 0.8451, 0.5534, 0.1025], ["Nb", 0.555, 0.8616, 0.241], ["O", 0.1328, 0.3498, 0.5265], ["O", 0.9274, 0.449, 0.4292], ["Y", 0.5311, 0.2887, 0.1057], ["O", 0.92, 0.0324, 0.0571], ["O", 0.1371, 0.1678, 0.3402], ["O", 0.4207, 0.0043, 0.9083], ["O", 0.3975, 0.1675, 0.1678], ["O", 0.303, 0.7418, 0.7414], ["O", 0.2772, 0.4975, 0.8433], ["Y", 0.0648, 0.1245, 0.1558], ["O", 0.5802, 0.2516, 0.6573], ["O", 0.6467, 0.5357, 0.8641], ["O", 0.7849, 0.2426, 0.7559], ["Y", 0.2777, 0.3787, 0.6483], ["Y", 0.4862, 0.554, 0.2481], ["Nb", 0.8851, 0.8917, 0.4421], ["O", 0.6449, 0.7972, 0.8895], ["O", 0.6133, 0.9967, 0.1748], ["O", 0.7554, 0.014, 0.8048], ["O", 0.1869, 0.1187, 0.007], ["Y", 0.8104, 0.1383, 0.9355]]}, "structure_after_r2scan": {"lattice_angstrom": [[11.608, 0.018, 0.563], [0.018, 10.36, -0.149], [0.563, -0.149, 11.617]], "sites_fractional": [["Y", 0.783, 0.812, 0.7692], ["O", 0.774, 0.9173, 0.569], ["Y", 0.3125, 0.0284, 0.0614], ["O", 0.876, 0.4925, 0.7029], ["O", 0.7386, 0.2327, 0.1257], ["O", 0.0941, 0.677, 0.8249], ["Y", 0.7474, 0.0838, 0.302], ["Nb", 0.3863, 0.6428, 0.5496], ["Y", 0.4289, 0.0004, 0.5384], ["Y", 0.9491, 0.7145, 0.2419], ["Y", 0.1221, 0.7655, 0.6562], ["Y", 0.7067, 0.1203, 0.6567], ["Y", 0.3218, 0.2246, 0.3561], ["O", 0.233, 0.9406, 0.5776], ["O", 0.2443, 0.4007, 0.2904], ["O", 0.5346, 0.5991, 0.4427], ["Y", 0.9697, 0.5952, 0.9648], ["O", 0.3842, 0.863, 0.1529], ["Nb", 0.9354, 0.3327, 0.767], ["O", 0.5336, 0.0246, 0.6907], ["O", 0.9501, 0.2266, 0.6289], ["O", 0.0392, 0.9206, 0.7611], ["O", 0.3698, 0.9887, 0.3629], ["O", 0.3361, 0.5614, 0.1408], ["Y", 0.1022, 0.0856, 0.6786], ["O", 0.4768, 0.792, 0.5916], ["Y", 0.5598, 0.3409, 0.4939], ["Y", 0.6454, 0.7588, 0.4866], ["O", 0.9257, 0.3777, 0.9535], ["Y", 0.66, 0.6733, 0.016], ["O", 0.0137, 0.007, 0.5134], ["O", 0.5142, 0.2723, 0.951], ["O", 0.4919, 0.3485, 0.3192], ["O", 0.8276, 0.6908, 0.4244], ["O", 0.882, 0.9185, 0.3308], ["Y", 0.4663, 0.8447, 0.8092], ["O", 0.0884, 0.3956, 0.7665], ["O", 0.327, 0.6688, 0.4004], ["O", 0.0177, 0.7609, 0.0729], ["O", 0.2174, 0.5811, 0.5822], ["Y", 0.0084, 0.2522, 0.4451], ["O", 0.1629, 0.5508, 0.003], ["O", 0.2841, 0.3327, 0.0323], ["O", 0.0632, 0.7647, 0.4215], ["Nb", 0.2534, 0.6378, 0.8595], ["O", 0.4252, 0.4816, 0.6026], ["O", 0.9326, 0.7355, 0.6125], ["Nb", 0.85, 0.5649, 0.5479], ["O", 0.3877, 0.6775, 0.9347], ["O", 0.2487, 0.1964, 0.7627], ["Y", 0.1848, 0.934, 0.3863], ["O", 0.5737, 0.7493, 0.2134], ["O", 0.9929, 0.1698, 0.8401], ["O", 0.7345, 0.446, 0.5292], ["O", 0.709, 0.6615, 0.6448], ["O", 0.1509, 0.9171, 0.2027], ["O", 0.3972, 0.2128, 0.5291], ["Y", 0.0499, 0.9155, 0.9472], ["O", 0.9031, 0.2139, 0.294], ["O", 0.6827, 0.1726, 0.4635], ["O", 0.0667, 0.3246, 0.1315], ["O", 0.2237, 0.8304, 0.9499], ["Y", 0.8753, 0.3656, 0.1521], ["O", 0.1084, 0.5918, 0.2317], ["Y", 0.1355, 0.2812, 0.9243], ["Y", 0.1541, 0.5458, 0.4129], ["Y", 0.442, 0.4721, 0.9746], ["O", 0.8282, 0.706, 0.9169], ["Nb", 0.2001, 0.4398, 0.144], ["Y", 0.6761, 0.4551, 0.7394], ["O", 0.5659, 0.4838, 0.1125], ["Y", 0.225, 0.7387, 0.1144], ["O", 0.5803, 0.9262, 0.3969], ["Y", 0.443, 0.1844, 0.8025], ["O", 0.8575, 0.5711, 0.1456], ["Nb", 0.5013, 0.9146, 0.2497], ["O", 0.1706, 0.3295, 0.4984], ["O", 0.9718, 0.4751, 0.4546], ["Y", 0.5495, 0.2597, 0.1342], ["O", 0.9138, 0.0333, 0.062], ["O", 0.1416, 0.1335, 0.3409], ["O", 0.4104, 0.0156, 0.9006], ["O", 0.3891, 0.1529, 0.1823], ["O", 0.3114, 0.7222, 0.7189], ["O", 0.3116, 0.4681, 0.823], ["Y", 0.0411, 0.0939, 0.1831], ["O", 0.5795, 0.2891, 0.682], ["O", 0.6013, 0.5445, 0.8871], ["O", 0.7733, 0.2835, 0.802], ["Y", 0.261, 0.3727, 0.6482], ["Y", 0.4718, 0.5605, 0.2681], ["Nb", 0.9168, 0.8682, 0.4851], ["O", 0.6197, 0.8097, 0.8849], ["O", 0.6041, 0.0335, 0.1834], ["O", 0.7706, 0.0183, 0.8045], ["O", 0.1453, 0.0931, 0.0119], ["Y", 0.813, 0.1389, 0.9464]]}, "run_times": ["r²SCAN and HSE06 on the channel's crystal in our DFT code (4 atoms): 11 s on 16 vCPUs (Intel Xeon).", "melt, quench and vibrations of the glass with PET-MAD, 6 runs (97 atoms): 916 to 1,839 s each on 4 vCPUs (AMD EPYC, Intel Xeon).", "r²SCAN relaxation of the glass in our DFT code, 6 runs (97 atoms): 87 to 740 s each on 16 vCPUs (AMD EPYC, Intel Xeon).", "levels of the glass in our DFT code, once with HSE06 and twice with dielectric-dependent PBE0, 6 runs (97 atoms): 154 to 542 s each on 16 vCPUs (AMD EPYC, Intel Xeon).", "melt and quench of the insulator on the channel with PET-MAD, 10 runs (285 atoms): 639 to 1,618 s each on 16 vCPUs (AMD EPYC, Intel Xeon).", "r²SCAN relaxation of the stack in our DFT code, 10 runs (375 atoms): 324 to 1,164 s each on 16 vCPUs (AMD EPYC, Intel Xeon)."]}